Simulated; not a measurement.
{"formula": "Na2PtBr6", "space_group": "R-3", "property": "refractive index and optical absorption", "method": {"name": "r²SCAN+rVV10 by independent particles, moved to HSE06's gap, without excitons, local fields, phonons or spin–orbit coupling", "program": "dft", "known_error": "In our tests on 54 crystals with direct gaps over 1.2 eV, it missed the refractive index measured below the gap by 3% on average, while Abbe numbers were about a quarter too high, and absorption near the edge was often only half the measured."}, "notes": ["Local fields would lower the index and the absorption most for light polarised perpendicular to its layers. In our tests on four layered semiconductors, that index less the one within the layers was 0.2 to 0.6 too high, so a large birefringence may be half the real one, and a small one many times too small or of the wrong sign. If p, d or f levels of Pt form a band edge, spin–orbit coupling mixes them, which can brighten a weak or forbidden transition, though not one that parity forbids.", "The onsets share the error of HSE06's gap. In our tests on nine compounds of Pd, Pt or Ir without moments, none an oxide, fluoride or chloride, HSE06 missed the measured gap by 0.3 eV on average, either way.", "Coordinates of k are in the reciprocal axes of the conventional cell.", "The remaining notes are on the crystal's structure and ground state.", "In our tests on compounds of Rh, Ir, Pd, Pt or Au with oxygen or a halogen, the gap in r²SCAN+rVV10 was typically 30 to 50% narrower than HSE06's, which may itself be too wide."], "caution": "Some of these results are doubtful; see the notes after them.", "values": {"refractive_index_at_long_wavelengths": 2.16, "electronic_permittivity": 4.67, "refractive_index_at_589_nm": 2.35, "refractive_index_at_589_nm_by_polarisation": {"across c": 2.33, "along c": 2.38}, "birefringence_at_long_wavelengths": 0.031, "birefringence_at_589_nm": 0.052, "abbe_number": 6.3, "onset_of_direct_absorption_at_1_per_μm_eV": 2.93, "onset_above_band_gap_eV": 0.32, "onset_of_direct_absorption_at_10_per_μm_eV": 3.1, "direct_absorption_at_589_nm_per_μm": 0, "efficiency_of_an_ideal_solar_cell_0.5_μm_thick_by_direct_absorption_percent": 5.0}, "structure": {"cell": {"a": 7.016, "c": 17.403}, "sites": [["Na", "6c", 0, 0, 0.3078], ["Pt", "3a", 0, 0, 0], ["Br", "18f", 0.0451, 0.3084, 0.0834]], "relaxed_in": "r²SCAN+rVV10", "starting_structure": "a calculated one, made by putting other elements into a structure from the Materials Project or the Crystallography Open Database and relaxing it with the learned potential PET-OMat"}, "ground_state": {"method": "r²SCAN+rVV10", "program": "dft", "energy_above_hull_meV_per_atom": 6, "magnetic_order": "none"}, "notes_on_the_results": {"notes": ["Every transition is moved up by 0.90 eV, which makes the least direct gap 2.80 eV, as in HSE06. The band gap in HSE06 is 2.61 eV, and without phonons nothing is absorbed between the two.", "The transition across r²SCAN+rVV10's least direct gap, at the zone-boundary point k = (0, 0.5, 1), is forbidden or nearly so: its Kane energy 2|p|²/m is under 0.01 eV. The first transition at that point whose mean Kane energy is 1 eV or more lies 2.34 eV higher.", "The polarisations' onsets lie close together: their spread, from where one reaches 1 per μm to where all do, is 0.02 eV.", "Up to 10 eV, the mean ε₂, smoothed by 0.1 eV, has peaks of 7.6 at 3.5 eV and 5.4 at 5.6 eV.", "Sunlight (AM1.5G) offers 4.9 mA/cm² above the band gap of 2.61 eV, of which a film 500 nm thick on a mirror, with no reflection at its front, absorbs 2.4 by direct transitions. With only the radiative loss of a perfect absorber with that gap, a film's efficiency would be 5.0%.", "Spin–orbit coupling, which is left out, narrows the least direct gap by 0.06 eV, and may move the onsets by as much. The Abbe number would be lower, with the edge so near to blue light.", "The remaining notes are on the crystal's structure and ground state.", "The crystal lies 6 meV per atom above another structure of this formula, one built by analogy with a form of Na₂PtCl₆, in space group P2_1/c."]}, "run_times": {"this_property": ["HSE06 single point with band energies (9 atoms, 50 k-points, bands at 2 k-points): 18 s on 16 vCPUs (Intel Xeon).", "r²SCAN+rVV10 single point with independent-particle optics (9 atoms, 4×4×4 k-mesh, 89 bands, k·p interpolation between the k-points): 19 s on 4 vCPUs (AMD EPYC).", "r²SCAN+rVV10 single point with independent-particle optics (9 atoms, 4×4×4 k-mesh, 1 k-point for the optics, 22 empty bands): 11 s on 4 vCPUs (AMD EPYC).", "Together these used 6.8 vCPU-minutes."]}}